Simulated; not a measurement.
{"formula": "CaLaB12", "space_group": "Fm-3m", "property": "optical response and colour of a metal", "method": {"name": "r²SCAN", "program": "dft", "known_error": "In our tests on 21 metals, its reflectance near 633 nm missed the measured one by 4 percentage points in the median, but by 19 to 28 in copper, TiN and AuAl₂, and in an earlier test by 38 in VN."}, "notes": ["The spectrum is that of independent particles, without local fields or spin–orbit coupling. The free electrons' damping isn't calculated, but taken as 0.1 eV. The transitions between bands are smeared by 0.1 eV, and their lifetimes, which would smooth peaks and dips, are left out.", "A reflectance is a flat surface's at normal incidence, and the colour is that of its mirror reflection in daylight. They and ε are means over polarisations. The film is free-standing and has that mean ε, and the sunlight is AM1.5G. The sphere is far smaller than the wavelength, and a value for a range is a mean over photon energy.", "r²SCAN misplaces the f levels of La, so the transitions from or to them are unreliable.", "The lowest plasmon is taken as the first energy at which ε₁ rises through zero with an ε₂ under 2, or under 5 if that zero is sharp. The strongest peak of energy loss can lie far higher."], "structure": {"cell": {"a": 8.286}, "sites": [["Ca", "4a", 0, 0, 0], ["La", "4b", 0.5, 0.5, 0.5], ["B", "48g", 0.1004, 0.25, 0.25]], "relaxed_in": "r²SCAN", "starting_structure": "a calculated one from the Alexandria database"}, "values": {"unscreened_plasma_energy_of_free_electrons_eV": 4.02, "lowest_plasmon_eV": 1.46, "interband_onset_eV": null, "width_of_clear_window_above_plasmon_eV": 0.61, "reflectance_percent": {"450 nm": 30, "550 nm": 28, "633 nm": 18, "650 nm": 17}, "permittivity_at_633_nm": {"ε1": 6.2, "ε2": 0.83}, "interband_ε2": {"0.5 eV": 35, "0.75 eV": 6.1, "1 eV": 2.1, "1.25 eV": 1.1, "1.5 eV": 0.67, "2 eV": 0.71, "3 eV": 7.4, "5 eV": 8.5}, "colour_CIELAB": {"L*": 58, "a*": -8, "b*": -6, "C*": 10}, "sunlight_absorbed_by_an_opaque_piece_percent": 60, "daylight_through_a_10_nm_film_percent": 66, "absorption_of_a_small_sphere_in_water_um2_per_um3": {"400 to 700 nm": 7.1, "700 to 1350 nm": 20}, "mean_interband_ε2_from_800_to_2500_nm": 5.6}, "ground_state": {"method": "r²SCAN", "program": "dft", "energy_above_hull_meV_per_atom": 1, "magnetic_order": "none"}, "notes_on_the_results": {"notes": ["With the transitions between bands, the lowest plasmon lies at 1.46 eV, where the mean ε₁ rises through zero and ε₂, with the free electrons' part, is 1.2.", "Up to 8 eV, the mean ε₂ of the transitions between bands has local peaks of 38 at 0.5 eV, 10 at 4.6 eV and 8.1 at 6.7 eV. It is already over 1 at 0.3 eV, the lowest energy that is looked at, so no onset is given. But it falls under 1 higher up. Counting only energies below 5 eV, it stays there longest from 1.28 eV, and that stretch ends at 2.07 eV. It stays under 1 from the plasmon up to 2.07 eV, which is a clear window of 0.61 eV.", "Between 0.5 and 5 eV, a small sphere of it in water absorbs with its most prominent peak at 1.28 eV, where its cross-section for each volume is 76 μm² per μm³ and ε is −3.3 + 1.8i. The sphere's plasmon needs ε₁ near −3.5 and a small ε₂."]}, "run_times": {"this_property": ["r²SCAN single point with independent-particle optics (14 atoms, 432 k-points, 95 bands, k·p interpolation between the k-points): 28 s on 4 vCPUs (AMD EPYC)."]}}